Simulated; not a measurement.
{"formula": "La2Ru2Zn15", "space_group": "R-3m", "property": "Bader charges", "method": {"name": "r²SCAN, with Bader's analysis of the density", "program": "our DFT code", "known_error": "In our tests on over 100 crystals, our DFT code's and VASP's mean charges of an element differed by 0.01 e in the median, and by about 0.3 e at most, in perchlorates, where our DFT code's match a calculation with all the electrons."}, "notes": ["Sites are numbered by element in the order of the structure's list, and are given only where an element's atoms differ by 0.05 e or more.", "A Bader charge is not an oxidation state: in a salt it's usually smaller, and in an alloy it also counts how the atoms share the space.", "Our own script averages the atoms' charges, and gives any maximum of the density on a bond between two like atoms of a non-metal or metalloid to those atoms.", "Electrons between the atoms, as in an electride, count as an atom's unless the density has a maximum there."], "structure": {"cell": {"a": 9.026, "c": 12.97}, "sites": [["La", "6c", 0, 0, 0.3372], ["Ru", "6c", 0, 0, 0.0995], ["Zn", "9d", 0.5, 0, 0.5], ["Zn", "18f", 0.2812, 0, 0], ["Zn", "18h", 0.1641, 0.8359, 0.1802]], "relaxed_in": "r²SCAN", "starting_structure": "a calculated one from the Alexandria database"}, "values": {"mean_charges_e": {"La": 1.41, "Ru": -0.56, "Zn": -0.11}, "charges_of_unlike_sites_e": {"Zn1": -0.04, "Zn2": -0.11, "Zn3": -0.15}, "mean_basin_volumes_Å3": {"La": 22.1, "Ru": 18.2, "Zn": 15.0}}, "ground_state": {"method": "r²SCAN", "program": "our DFT code", "energy_above_hull_meV_per_atom": 20, "magnetic_order": "none"}, "run_times": {"this_property": ["Our DFT code, r²SCAN single point with Bader charges (19 atoms, 400 k-points): 20 s on 16 vCPUs (AMD EPYC)."]}}